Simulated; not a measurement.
{"formula": "Rb2YbMgAs2", "space_group": "P-4m2", "property": "Bader charges", "method": {"name": "r²SCAN+rVV10, with Bader's analysis of the density", "program": "our DFT code", "known_error": "In our tests on over 100 crystals, our DFT code's and VASP's mean charges of an element differed by 0.01 e in the median, and by about 0.3 e at most, in perchlorates, where our DFT code's match a calculation with all the electrons."}, "notes": ["A Bader charge is not an oxidation state: in a salt it's usually smaller, and in an alloy it also counts how the atoms share the space.", "Our own script averages the atoms' charges, and gives any maximum of the density on a bond between two like atoms of a non-metal or metalloid to those atoms.", "The values leave out spin–orbit coupling.", "The remaining notes are on the crystal's structure and ground state.", "r²SCAN binds trivalent Yb too weakly, by about 0.6 eV for each Yb atom beyond its usual error, and divalent YbCl₂ by 0.4, in our tests against measurement.", "r²SCAN puts ytterbium's filled 4f states too high, so the real gap may be much wider than r²SCAN's.", "The ground state's two gaps alone don't show whether spin–orbit coupling has inverted the bands.", "With spin–orbit coupling a gap in r²SCAN+rVV10 is usually too narrow, unless the bands are inverted, so it needn't be nearer the real one than the gap without."], "values": {"mean_charges_e": {"Rb": 0.71, "Yb": 1.31, "Mg": 1.51, "As": -2.12}, "mean_basin_volumes_Å3": {"Rb": 31.1, "Yb": 18.4, "Mg": 8.2, "As": 48.0}}, "structure": {"cell": {"a": 4.793, "c": 8.044}, "sites": [["Rb", "2g", 0, 0.5, 0.3657], ["Yb", "1a", 0, 0, 0], ["Mg", "1b", 0.5, 0.5, 0], ["As", "2g", 0, 0.5, 0.814]], "relaxed_in": "r²SCAN+rVV10", "starting_structure": "a calculated one from the Open Quantum Materials Database"}, "ground_state": {"method": "r²SCAN+rVV10", "program": "our DFT code", "energy_above_hull_meV_per_atom": 5, "magnetic_order": "none"}, "run_times": {"this_property": ["Our DFT code, r²SCAN+rVV10 single point with Bader charges (6 atoms, 192 k-points): 13 s on 4 vCPUs (AMD EPYC)."]}}